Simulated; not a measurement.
{"formula": "Sr2NiCuGa2", "space_group": "Ibam", "property": "plasma frequency and Fermi velocity", "method": {"name": "r²SCAN", "program": "The DFT code and BoltzTraP2 26.3.1", "known_error": "In our tests on 28 metals, its plasma frequencies missed the measured ones by 13% in the median and were mostly too high, most of all in the magnets Fe and FeSn, at 1.7 and 2.6 times the measured."}, "notes": ["BoltzTraP2 interpolated the bands from 980 irreducible k-points. The sums over the Fermi surface are at 300 K, without spin–orbit coupling. The plasma frequency is Drude's, unscreened. All electrons are taken to have one mean free path λ, which isn't calculated. Correlations that make electrons heavier are left out."], "values": {"plasma_frequency_eV": 3.49, "rms_fermi_velocity_1e5_m_per_s": 3.93, "resistivity_times_mean_free_path_1e-16_ohm_m2": 17.0, "lowest_plasma_frequency_eV": 2.41, "highest_plasma_frequency_eV": 3.94, "resistivity_times_mean_free_path_along_best_axis_1e-16_ohm_m2": 13.2, "resistivity_times_mean_free_path_along_worst_axis_1e-16_ohm_m2": 36.3}, "structure": {"cell": {"a": 6.203, "b": 14.538, "c": 6.192}, "sites": [["Sr", "8j", 0.2471, 0.3433, 0], ["Ni", "4a", 0, 0, 0.25], ["Cu", "4b", 0.5, 0, 0.25], ["Ga", "8j", 0.2389, 0.0779, 0]], "relaxed_in": "r²SCAN", "starting_structure": "a calculated one from the Alexandria database"}, "ground_state": {"method": "r²SCAN", "program": "dft", "energy_above_hull_meV_per_atom": 53, "magnetic_order": "none"}, "notes_on_the_results": {"notes": ["The plasma frequency is 3.94 eV along c, 3.91 along a and 2.41 along b, with a root mean square of 3.49. On their own k-mesh, these sums have 0.70 states per eV and atom at the Fermi level.", "The resistivity times λ is 13.2 × 10⁻¹⁶ Ω m² along c, 13.6 along a and 36.3 along b, with a harmonic mean of 17.0."]}, "run_times": {"this_property": ["r²SCAN single point with band energies, 7 runs (12 atoms, 160 k-points): from 11 s (bands at 54 k-points) to 48 s (bands at 980 k-points) on 16 vCPUs (AMD EPYC), summing to 4.0 min.", "BoltzTraP2, band interpolation and Boltzmann transport, 4 runs (12 atoms, 6 bands): from 3 s (54 irreducible k-points) to 6 s (980 irreducible k-points) on 4 vCPUs, summing to 16 s.", "Together these used 65 vCPU-minutes."]}}